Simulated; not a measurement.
{"formula": "YbVO4", "space_group": "I4_1/amd", "property": "relaxed structure and ground state", "method": {"name": "r²SCAN+D4", "program": "dft", "in_general": "The crystal is relaxed with density functional theory in a plane-wave PAW code, using r²SCAN+D4, with spin. That is r²SCAN, a meta-GGA functional, with the D4 correction for dispersion forces. DFT starts from a learned potential's guess (PET-MAD or PET-OMat) where that lies near the starting structure, and from the starting structure too where the guess goes far. A few collinear magnetic orders are tried wherever a moment survives, and the relaxation keeps the starting symmetry unless such an order lowers it. All this is at 0 K, for perfectly ordered crystals, without zero-point energy, spin–orbit coupling or a Hubbard U. D4 adds an attraction between pairs of atoms, whose strength goes by their elements, their numbers of neighbours and their estimated charges, and a term for triples. For many elements the pairs' strength can change abruptly with the number of neighbours, which put steps of up to 40 meV per atom in the energies of their measured crystals as we scaled the cells. Such steps turned up with Be, Na, Mg, K, Ca, Cr, Mn, Fe, Co, Ni, Rb, Sr, Tc, Ru, Pd, In, Sn, Cs, Ba, Eu, Re, Os, Tl and Pb, though seldom with some of them. Smaller ones, of up to about 7 meV per atom, also turned up with some of the other elements, most often Mo and W.", "caveats": ["r²SCAN binds trivalent Yb too weakly, by about 0.6 eV for each Yb atom beyond its usual error, and divalent YbCl₂ by 0.4, in our tests against measurement. It also puts Yb's filled 4f levels too high, which narrows the gap of a compound of divalent Yb or closes it."]}, "notes": ["r²SCAN binds trivalent Yb too weakly, by about 0.6 eV for each Yb atom beyond its usual error, and divalent YbCl₂ by 0.4, in our tests against measurement. It also puts Yb's filled 4f levels too high, which narrows the gap of a compound of divalent Yb or closes it."], "caution": "Some of these results are doubtful; see the notes after them.", "values": {"volume_Å3_per_atom": 12.79, "density_g_per_cm3": 6.23, "formation_energy_eV_per_atom": -3.121, "band_gap_eV": 0.88, "least_direct_gap_eV": 0.89, "magnetic_order": "ferromagnetic", "net_spin_moment_μB_per_formula_unit": 1.0, "largest_atomic_spin_moment_μB": 0.96}, "structure": {"origin_choice": 2, "cell": {"a": 7.023, "c": 6.226}, "sites": [["Yb", "4a", 0, 0.75, 0.125], ["V", "4b", 0, 0.25, 0.375], ["O", "16h", 0, 0.0631, 0.2005]], "relaxed_in": "r²SCAN+D4", "starting_structure": "a calculated one from the Materials Project", "before_relaxation": {"space_group": "I4_1/amd", "origin_choice": 2, "cell": {"a": 7.285, "c": 6.414}, "sites": [["Yb", "4a", 0, 0.75, 0.125], ["V", "4b", 0, 0.25, 0.375], ["O", "16h", 0, 0.0632, 0.2066]]}}, "notes_on_the_results": {"notes": ["Relaxed YbVO₄: space group I4_1/amd, 12 atoms in the primitive cell, 12.79 Å³ per atom, 6.23 g/cm³", "Neighbours: Yb has 8 O (4 at 2.25 and 4 at 2.41 Å) [distorted YbO₈ triangular dodecahedron]. V has 4 O at 1.70 Å [VO₄ tetrahedron, angles 101 to 114°]. O has 1 V at 1.70 Å and 2 Yb at 2.25 and 2.41 Å. The shortest Yb–V distance is 3.11 Å, Yb–Yb 3.84 Å and V–V 3.84 Å.", "Formation energy: −3.121 eV per atom, from fcc Yb (space group Fm-3m), bcc V (space group Im-3m) and O₂ molecules.", "Magnetism: undecided, since the lowest states are too close to rank with confidence. One has opposed spins and no net moment, and the results here are for another, which is ferromagnetic, with a net moment of 1.00 μB per formula unit (μ₀M = 0.152 T). The moments within atomic spheres, whose radii are about 0.4 of each atom's shortest bond and so grow with it, are Yb 0.96 μB.", "This is the lowest state found from 23 collinear starts. On one structure close to the final one, rougher runs with fewer k-points give the states these energies in meV per Yb, by the share of Yb–Yb pairs that are opposed: parallel, 0; 3/4 at 3.84 Å and 3/8 at 5.84 Å, +0.1; 1/4 at 3.84 Å and 5/8 at 5.84 Å, +0.5; half at 3.84 Å and 3/4 at 5.84 Å, +115; all at 3.84 Å and half at 5.84 Å, +150. With each relaxed and with the full k-points, the best other state (half at 3.84 Å and half at 5.84 Å) lies 0.5 meV per Yb higher. The gap depends on the order: in r²SCAN+D4 and on the same k-points, the other state, with opposed spins and no net moment, has a gap that is 0.10 eV wider. The list leaves out further states, from +182 up.", "The starting symmetry leaves electrons in a partly filled degenerate level, so strains that split it were tried too, and led to this state.", "Parallel spins gain 227 meV per Yb on leaving the crystal's symmetry, under which the electrons share a degenerate level's orbitals equally. That comes from filling some of those orbitals rather than others, together with the distortion, and mostly from the filling if the atoms hardly move.", "Spin–orbit coupling, which is left out here, splits an f shell's levels by itself, so the real crystal may have no such gain and no such distortion.", "That distortion strains the crystal by up to 0.5%, which is averaged out in the structure above.", "Band gap (r²SCAN+D4): 0.88 eV, indirect, from a point near k = (0, 0, 0.67) to a point near k = (0, 0, 0.4). At their nearest, the two edges' k-points lie 0.27 Å⁻¹ apart. Both edges belong to the minority spin. The least direct gap within one spin is 0.89 eV, at a point near k = (0, 0, 0.48). Here k is in the reciprocal axes of the conventional cell."]}, "run_times": {"this_calculation": ["r²SCAN+D4 single point, 22 runs: from 14 s (12 atoms, 5×5×5 k-mesh, light settings) to 2.8 min (12 atoms, 72 k-points, spin-polarised, light settings) on 4 vCPUs, summing to 22 min.", "r²SCAN+D4 single point, 14 runs (spin-polarised): from 15 s (24 atoms, 64 k-points, light settings) to 19 min (48 atoms, 4×4×4 k-mesh) on 16 vCPUs, summing to 47 min.", "r²SCAN+D4 relaxation, 6 runs (spin-polarised): from 40 s (12 atoms, 5×5×5 k-mesh, 9 steps) to 20 min (24 atoms, 63 k-points, 6 steps) on 16 vCPUs, summing to 37 min.", "r²SCAN+D4 relaxation, 2 runs (spin-polarised): 14 min (48 atoms, 3×3×3 k-mesh, 5 steps) and 16 min (24 atoms, 128 k-points, 9 steps) on 32 vCPUs.", "r²SCAN+D4 relaxation, with its SCF unconverged (48 atoms, 3×3×3 k-mesh, spin-polarised): 4.7 min on 16 vCPUs (Intel Xeon).", "r²SCAN+D4 single point with band energies, 3 runs (12 atoms, 256 k-points, spin-polarised): from 34 s to 61 s (both of those: bands at 151 k-points) on 16 vCPUs, summing to 2.2 min.", "Together these used 42 vCPU-hours."]}}